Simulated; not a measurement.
{"formula": "AgNiO2", "space_group": "P6_3/mmc", "property": "Bader charges", "method": {"name": "r²SCAN+U (U = 2.4 eV on Ni), with Bader's analysis of the density", "program": "our DFT code", "known_error": "In our tests on over 100 crystals, our DFT code's and VASP's mean charges of an element differed by 0.01 e in the median, and by about 0.3 e at most, in perchlorates, where our DFT code's match a calculation with all the electrons."}, "notes": ["A Bader charge is not an oxidation state: in a salt it's usually smaller, and in an alloy it also counts how the atoms share the space.", "Our own script averages the atoms' charges, and gives any maximum of the density on a bond between two like atoms of a non-metal or metalloid to those atoms.", "Electrons between the atoms, as in an electride, count as an atom's unless the density has a maximum there.", "The remaining notes are on the crystal's structure and ground state.", "r²SCAN+U can choose the wrong magnetic order, or give one to a crystal that really has none."], "caution": "The crystal's structure or ground state is in some doubt; see the notes after the results.", "structure": {"cell": {"a": 2.947, "c": 12.201}, "sites": [["Ag", "2c", "1/3", "2/3", 0.25], ["Ni", "2a", 0, 0, 0], ["O", "4f", "1/3", "2/3", 0.0815]], "relaxed_in": "r²SCAN+U (U = 2.4 eV on Ni)", "starting_structure": "a calculated one from the Materials Project"}, "values": {"mean_charges_e": {"Ag": 0.56, "Ni": 1.43, "O": -1.0}, "mean_basin_volumes_Å3": {"Ag": 17.1, "Ni": 7.7, "O": 10.6}}, "ground_state": {"method": "r²SCAN+U", "program": "our DFT code", "energy_above_hull_meV_per_atom": 0, "magnetic_order": "ferromagnetic"}, "notes_on_the_results": {"notes": ["The remaining notes are on the crystal's structure and ground state.", "The crystal comes out as a metal with its U, which suits insulators: a U favours moments, and an order of charges or orbitals that would open a gap can be missed."]}, "run_times": {"this_property": ["Our DFT code, r²SCAN+U single point with Bader charges (8 atoms, 1,156 k-points, spin-polarised): 56 s on 4 vCPUs (AMD EPYC)."]}}